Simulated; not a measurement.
{"formula": "LaScNi2Si2", "space_group": "P-3m1", "property": "orbital make-up of the electronic states", "method": {"name": "r²SCAN, with Löwdin's projections of the states", "program": "our DFT code", "known_error": "In our tests on 61 crystals, our DFT code and VASP agreed within 0.05 eV on a centre and 1 point on a share nine times in ten, but another choice of orbitals often changes a share by 10 to 60% of itself, and typically moves a centre by 0.1 eV, or by 0.3 for an early metal's d and 0.7 for a metal's p."}, "notes": ["Our DFT code projects the states on free atoms' orbitals, made orthogonal by Löwdin's method, and our own script averages over energy, so counts and shares are approximate.", "A shell's centre is the mean energy of the middle 80% of its filled states, over all its element's atoms, and its marks are the means around their 10% and 90% points. Its count includes its share of the bonds, so a formally empty shell has one too.", "Energies are from the Fermi level, and states are counted down to −12 eV, or −17 for La 5d, Sc 3d and Si 3p. A shell may have gaps between its marks, so its centre is a mean and needn't be a level. Weight in a distant band can pull a mark far out, and the centre too.", "Densities of states are of both spins, and are converged to about 5%, except beside narrow peaks and in dips. Those at the Fermi level are averaged over about 0.1 eV, so beside a steep edge they take in its tail.", "The rest of the states lies in shells that aren't named, such as most elements' outer s, or in no orbital, as between the atoms. Most metals' empty p shells aren't projected on, so their neighbours' counts and shares take in part of that weight.", "The d shells of La and Sc are wide enough to take in part of the neighbours' states, so their weight in the filled states and at the Fermi level can be too high.", "The f shell of La is empty in the free atom, so its count is mixed in from other states, and its weight in the filled states and at the Fermi level depends much on the projection."], "structure": {"cell": {"a": 4.14, "c": 7.088}, "sites": [["La", "1a", 0, 0, 0], ["Sc", "1b", 0, 0, 0.5], ["Ni", "2d", "1/3", "2/3", 0.3271], ["Si", "2d", "1/3", "2/3", 0.7001]], "relaxed_in": "r²SCAN", "starting_structure": "a calculated one from the Alexandria database"}, "values": {"filled_shells": {"La 5d": {"electrons_per_atom": 2.1, "centre_eV": -2.23, "lower_mark_eV": -6.7, "upper_mark_eV": -0.4}, "La 4f": {"electrons_per_atom": 0.2, "centre_eV": -1.52, "lower_mark_eV": -4.3, "upper_mark_eV": -0.3}, "Sc 3d": {"electrons_per_atom": 2.0, "centre_eV": -2.54, "lower_mark_eV": -6.6, "upper_mark_eV": -0.5}, "Ni 3d": {"electrons_per_atom": 8.8, "centre_eV": -2.01, "lower_mark_eV": -3.2, "upper_mark_eV": -1.0}, "Si 3p": {"electrons_per_atom": 3.2, "centre_eV": -2.75, "lower_mark_eV": -4.9, "upper_mark_eV": -0.6}}, "states_at_the_fermi_level_per_eV_per_atom": 0.41, "mean_states_per_eV_per_atom_in_ranges_from_the_fermi_level": {"−1.5 to 0 eV": 0.86, "−0.3 to 0 eV": 0.49, "0 to 0.3 eV": 0.4, "0 to 1.5 eV": 0.49}, "shares_at_the_fermi_level_percent": {"Ni 3d": 33, "La 5d": 24, "Si 3p": 24, "Sc 3d": 11, "La 4f": 3, "the rest": 6}, "states_at_the_fermi_level_per_eV_per_atom_of_its_element": {"La 5d": 0.59, "La 4f": 0.062, "Sc 3d": 0.26, "Ni 3d": 0.4, "Si 3p": 0.29}}, "ground_state": {"method": "r²SCAN", "program": "our DFT code", "energy_above_hull_meV_per_atom": 0, "magnetic_order": "none"}, "notes_on_the_results": {"notes": ["Within 1.5 eV of the Fermi level the density of states, per eV and atom and averaged over about 0.1 eV, is highest (2.09) at the lower end of that range. Within 1.5 eV of the Fermi level it is lowest (0.35) at +0.70 eV."]}, "run_times": {"this_property": ["Our DFT code, r²SCAN single point with density of states (6 atoms, 500 k-points, 3,240-point k-mesh for the density of states): 13 s on 16 vCPUs (AMD EPYC)."]}}